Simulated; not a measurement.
{"formula": "Bi3CmRu4O14", "space_group": "R-3m", "property": "band gap", "method": {"name": "HSE06, without phonons or spin–orbit coupling", "program": "dft", "known_error": "We have no test on such magnets, and in our tests on four magnetic dioxides of actinides HSE06 missed the measured gap by 0.3 eV on average."}, "notes": ["The least direct gap is taken within one spin.", "Spin–orbit coupling, which is left out, may narrow or close this gap.", "In our tests on 266 insulators with bismuth, it took 0.45 eV off the gap in the median, and up to 1.7.", "HSE06 with spin–orbit coupling isn't set up here for magnets.", "Coordinates of k are in the reciprocal axes of the conventional cell.", "The remaining notes are on the crystal's structure and ground state.", "Nearly all the compounds of Cm from which the hull is built are copies of like elements' compounds, so a missing competing phase is likelier than usual.", "Without a U, r²SCAN can turn an insulating oxide or halide with moments into a metal.", "The magnetic orders were compared without spin–orbit coupling, which is strong on Ru, and can change which is lowest.", "r²SCAN can give a metal moments that are too large, or that the real one lacks, and can choose the wrong order."], "caution": "Some of these results are doubtful; see the notes after them.", "structure": {"cell": {"a": 7.279, "c": 18.022}, "sites": [["Bi", "9d", 0.5, 0, 0.5], ["Cm", "3a", 0, 0, 0], ["Ru", "3b", 0, 0, 0.5], ["Ru", "9e", 0.5, 0, 0], ["O", "6c", 0, 0, 0.124], ["O", "18h", 0.1356, 0.8644, 0.6938], ["O", "18h", 0.1349, 0.8651, 0.4426]], "relaxed_in": "r²SCAN", "starting_structure": "a guess, made by putting other elements into another crystal's structure, with its cell estimated from like compounds, by learned potentials and a fit to DFT's volumes"}, "values": {"band_gap_eV": 0.62, "gap_type": "between opposite spins", "valence_top_at": "zone-boundary point k = (0, 0, 1.5)", "conduction_bottom_at": "zone-boundary point k = (0, 0, 1.5)", "least_direct_gap_eV": 1.02, "least_direct_gap_at": "Γ", "band_gap_with_spin_orbit_eV": null}, "ground_state": {"method": "r²SCAN", "program": "dft", "energy_above_hull_meV_per_atom": 8, "band_gap_eV": 0.0, "band_gap_with_spin_orbit_eV": 0.0, "magnetic_order": "ferrimagnetic", "kind_of_order_is_decided_in_this_method": false}, "notes_on_the_results": {"notes": ["The valence top is in the minority spin, and the conduction bottom in the other.", "HSE06 can hold up moments and open a false gap in a compound of a 4d or 5d metal that is really a metal, as many ruthenates and molybdates are.", "The structure was relaxed as a metal's, since r²SCAN leaves it no gap.", "The remaining notes are on the crystal's structure and ground state.", "The magnetic order is undecided, since the lowest states are too close to rank with confidence.", "In its magnetic order, a distortion shifts atoms by up to 0.02 Å, which is averaged out in the structure that is given."]}, "run_times": {"this_property": ["HSE06 single point with band energies, 2 runs (22 atoms, 60 k-points, bands at 10 k-points, spin-polarised): 18 to 28 min each on 16 vCPUs (Intel Xeon).", "PBEsol+U single point, 8 runs (22 atoms, 2×2×2 k-mesh, spin-polarised): 26 s to 9.7 min each on 4 vCPUs (Intel Xeon), summing to 17 min.", "PBEsol+U search for the lowest filling of the orbitals (22 atoms, 2×2×2 k-mesh, spin-polarised, light settings): 5.6 min on 4 vCPUs (Intel Xeon).", "Together these used 14 vCPU-hours."]}}